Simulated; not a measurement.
{"formula": "Ca2MnAlSe5", "space_group": "Cmc2_1", "property": "band gap", "method": {"name": "HSE06, without phonons or spin–orbit coupling", "program": "dft", "known_error": "In our tests HSE06 and r²SCAN disagreed on which magnets are half-metals, as on Co₂MnSi and Co₂FeSi, and we have no test of one spin's gap against measurement."}, "notes": ["HSE06 exaggerates a metal's splitting of the spins, and can make a half-metal of one that really has no such gap, or no moments.", "The calculation keeps the crystal's symmetry, so it could miss a gap that needs orbitals or charges to order, or atoms to pair.", "The remaining notes are on the crystal's structure and ground state.", "Without a U, r²SCAN can turn an insulating sulfide or selenide with moments into a metal, as r²SCAN did GaV₄S₈ in our tests, though most such metals had no gap in HSE06 either.", "r²SCAN can give a metal moments that are too large, or that the real one lacks, and can choose the wrong order."], "values": {"band_gap_eV": 0.0, "gap_of_one_spin_eV": 2.8}, "structure": {"cell": {"a": 3.89, "b": 17.545, "c": 12.613}, "sites": [["Ca", "4a", 0, 0.0999, 0], ["Ca", "4a", 0, 0.1263, 0.3391], ["Mn", "4a", 0, 0.2238, 0.6092], ["Al", "4a", 0, 0.4284, 0.2123], ["Se", "4a", 0, 0.0581, 0.6011], ["Se", "4a", 0, 0.2704, 0.9708], ["Se", "4a", 0, 0.2938, 0.2447], ["Se", "4a", 0, 0.3673, 0.6599], ["Se", "4a", 0, 0.4924, 0.3751]], "relaxed_in": "r²SCAN", "starting_structure": "a calculated one from the Alexandria database"}, "ground_state": {"method": "r²SCAN", "program": "dft", "energy_above_hull_meV_per_atom": 70, "band_gap_eV": 0.0, "magnetic_order": "ferromagnetic"}, "notes_on_the_results": {"notes": ["The valence and conduction bands overlap, by at least 0.68 eV.", "It is a half-metal in HSE06: the minority spin has a gap of 2.80 eV, with the Fermi level about 0.5 eV above the gap's lower edge.", "In r²SCAN it is a half-metal too."]}, "run_times": {"this_property": ["HSE06 single point with band energies, 2 runs (18 atoms, 60 k-points, bands at 9 k-points, spin-polarised): 2.4 min each on 32 vCPUs (AMD EPYC).", "PBEsol+U single point, 2 runs (18 atoms, 10 k-points, spin-polarised): 15 to 18 s each on 4 vCPUs (AMD EPYC).", "PBEsol+U search for the lowest filling of the orbitals (18 atoms, 10 k-points, spin-polarised, light settings): 30 s on 4 vCPUs (AMD EPYC).", "Together these used 2.6 vCPU-hours."]}}